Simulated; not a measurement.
{"title": "Cd dissolved in Nb", "series": ["Cd in elemental metals, on the host's site", "Guests in Nb, on the host's site"], "method": "Plane-wave PAW DFT in our DFT code, in a neutral periodic cell of the ideal crystal, of fixed size, at 0 K, with no zero-point energy or spin–orbit coupling. The learned potential PET-OMat-S 1.0 proposed starting structures, and gives none of the values. r²SCAN relaxed them with quicker settings: a 2×2×2 k-mesh, a smearing of 0.2 eV, coarser grids, larger cores for a host's late metals, and plane waves that fade out around 390 eV. r²SCAN's energies are single points at those structures, on a 5×5×5 mesh (interpolated from a coarser one) with that cutoff at 390 eV and a search for lower electronic and magnetic states, and are extrapolated from a smearing of 0.1 eV to none. PBEsol, RPBE and optB86b-vdW gave single points on the coarse mesh, with spin only where r²SCAN has moments and with those structures stretched to each one's own lattice, and take r²SCAN's correction for the mesh.", "definitions": "A solution energy is that of putting one guest atom in the crystal, and is positive where that costs energy. The guest comes from hexagonal close-packed Cd. A removed host atom joins the host. A relaxation volume is by how much the defect would swell a free crystal, from the cell's pressure. The strain energy is roughly what that swelling would take off the solution energy, and hasn't been taken off. A route's highest saddle includes the making of any vacancy, and so is its activation energy in equilibrium, along its easiest direction. Routes and sites that aren't listed aren't compared, and may be lower.", "known_errors": "These solution energies haven't been checked against measurements. In metals, solutes' activation energies by vacancies were on average 6% off the measured ones, and their differences 74%. That misses our mark for the differences. In tests, a final mesh 1.6 times as dense moved 9 solution energies by 0.03 eV on average (0.9% of their size, and 0.06 eV at most). Cells of twice the size moved 15 solution energies by 0.05 eV on average (1.4% of their size, and 0.19 eV at most). VASP in our DFT code's place moved 9 solution energies by 0.01 eV on average (0.3% of their size, and 0.03 eV at most).", "host": {"name": "Nb", "structure": "body-centred cubic", "space_group": "Im-3m (229)", "r²SCAN lattice constants, Å": [3.304, 3.304, 3.304], "r²SCAN bulk modulus, GPa": 175, "supercell": "108 sites, at least 14.02 Å from their images"}, "sites": {"on the Nb site": {"solution energy, eV": {"r²SCAN": 0.29, "PBEsol": 0.33, "RPBE": 0.47, "optB86b-vdW": 0.36}, "agreement": "r²SCAN, PBEsol, RPBE and optB86b-vdW put it from 0.29 to 0.47 eV, a spread of 62% of r²SCAN's value.", "in r²SCAN": {"guest's nearest atoms' distances, Å": {"Nb": [2.95, 2.95, 2.95, 2.95, 2.95, 2.95, 2.95, 2.95, 3.3, 3.3, 3.3, 3.3, 3.3, 3.3]}, "guest's Bader charge, e": -0.8, "guest's Bader volume, Å³": 20.7, "guest's moment, μB": 0.0, "relaxation volume, Å³": 1.9, "those distances in the perfect crystal, Å": {"Nb": [2.86, 2.86, 2.86, 2.86, 2.86, 2.86, 2.86, 2.86, 3.3, 3.3, 3.3, 3.3, 3.3, 3.3]}, "guest's distance from the site, Å": 0.0, "largest move of a host atom, Å": 0.09, "strain energy of the fixed cell, eV": 0.0, "atoms around the guest (x y z from it, Å)": "Nb 1.70 1.70 -1.70; Nb 1.70 1.70 1.70; Nb -1.70 -1.70 1.70; Nb -1.70 1.70 1.70; Nb 1.70 -1.70 -1.70; Nb -1.70 -1.70 -1.70; Nb -1.70 1.70 -1.70; Nb 1.70 -1.71 1.70; Nb 0.00 3.30 0.00; Nb 3.30 0.00 0.00; Nb 0.00 -3.30 0.00; Nb -3.30 0.00 0.00; Nb 0.00 0.00 -3.30; Nb 0.00 0.00 3.30"}}}, "compared": {"each route's highest saddle over the guest on its lowest site, eV": {"by vacancies": {"r²SCAN": 3.27, "PBEsol": 3.32, "RPBE": 3.04, "optB86b-vdW": 3.25}}}, "run_times": ["r²SCAN relaxation of the perfect supercell, in our DFT code (108 atoms): 98 s on 16 vCPUs (AMD EPYC).", "r²SCAN single points at the full cutoff, on the fine mesh with a search for lower electronic states, and on the coarse mesh, in our DFT code (108 atoms): 810 s on 16 vCPUs (AMD EPYC).", "single points in PBEsol, RPBE, optB86b-vdW, in our DFT code (108 atoms): 197 s on 8 vCPUs (AMD EPYC).", "relaxations of a reference crystal or molecule in each functional, in our DFT code, 4 runs (1 to 2 atoms): 5 to 20 s each on 8 vCPUs (AMD EPYC, AMD EPYC 9755, Intel Xeon 6975P-C).", "a search for single sites' forms with the learned potential PET-OMat-S 1.0, which only proposes structures (108 atoms): 37 s on 4 vCPUs (Intel Xeon).", "r²SCAN relaxations of one site, in our DFT code (108 atoms): 159 s on 8 vCPUs (AMD EPYC 9755).", "r²SCAN single points at the full cutoff, on the fine mesh with a search for lower electronic states, and on the coarse mesh, in our DFT code (108 atoms): 36 s on one H100.", "single points in PBEsol, RPBE, optB86b-vdW, in our DFT code (108 atoms): 11 s on one H100."]}